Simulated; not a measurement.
{"formula": "ZnO", "space_group": "P6_3mc", "property": "relaxed structure and ground state", "method": {"name": "r²SCAN", "program": "ABINIT 10.8.3", "in_general": "The crystal is relaxed with density functional theory in ABINIT, a plane-wave PAW code, using r²SCAN, a meta-GGA functional, with spin. DFT starts from a learned potential's guess (PET-MAD or PET-OMat) where that lies near the starting structure, and from the starting structure too where the guess goes far. A few collinear magnetic orders are tried wherever a moment survives, and the relaxation keeps the starting symmetry unless such an order lowers it. All this is at 0 K, for perfectly ordered crystals, without zero-point energy, spin–orbit coupling, a Hubbard U or long-range dispersion forces. ABINIT's PAW files are the JTH set, which was made with PBE.", "caveats": ["With this program's PAW files, the formation energies of some oxides, nitrides and fluorides lay 0.04 to 0.07 eV per atom from another program's in tests."]}, "structure": {"cell": {"a": 3.238, "c": 5.216}, "sites": [["Zn", "2b", "1/3", "2/3", 0], ["O", "2b", "1/3", "2/3", 0.3797]], "relaxed_in": "r²SCAN", "starting_structure": "a measured one from the Crystallography Open Database", "before_relaxation": {"space_group": "P6_3mc", "cell": {"a": 3.249, "c": 5.206}, "sites": [["Zn", "2b", "1/3", "2/3", 0], ["O", "2b", "1/3", "2/3", 0.379]]}}, "values": {"volume_Å3_per_atom": 11.84, "density_g_per_cm3": 5.71, "formation_energy_eV_per_atom": -1.626, "band_gap_eV": 1.21, "least_direct_gap_eV": 1.21, "magnetic_order": "none"}, "measured": ["Measured at 298 K: a = 3.249 Å and c = 5.206 Å (Schreyer et al., Journal of Applied Crystallography, 2014; COD 2300450). The relaxed volume is 0.5% smaller. In the measured cell, the relaxed fractional coordinates put every atom within 0.01 Å of its measured place."], "notes_on_the_results": {"notes": ["Relaxed ZnO: space group P6_3mc, 4 atoms in the primitive cell, 11.84 Å³ per atom, 5.71 g/cm³", "Neighbours: Zn has 4 O (3 at 1.97 and 1 at 1.98 Å) [ZnO₄ tetrahedron]. O has 4 Zn (3 at 1.97 and 1 at 1.98 Å). The shortest Zn–Zn distance is 3.21 Å.", "Formation energy: −1.626 eV per atom, from hcp Zn (space group P6_3/mmc) and O₂ molecules.", "Magnetism: no moments survive from a start with parallel spins.", "Band gap (r²SCAN): 1.21 eV, direct, at Γ."]}, "run_times": {"this_calculation": ["ABINIT, r²SCAN single point, 2 runs (4 atoms): 25 s (486 k-points) and 35 s (144 k-points, spin-polarised, light settings) on 16 vCPUs.", "The learned potential PET-OMat, finite-difference Hessian to precondition DFT's relaxation (4 atoms): 13 s on 4 vCPUs (AMD EPYC).", "ABINIT, r²SCAN relaxation (4 atoms, 144 k-points, 2 steps): 57 s on 16 vCPUs (AMD EPYC).", "ABINIT, r²SCAN single point with band energies (4 atoms, 245 k-points, bands at 128 k-points): 41 s on 16 vCPUs (Intel Xeon).", "Together these used 43 vCPU-minutes."]}}